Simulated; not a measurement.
{"formula": "Mn2SiO4", "space_group": "Pnma", "property": "sound speeds, the Debye temperature, and rough estimates of the thermal conductivity", "method": {"name": "Christoffel's equation for sound, starting from the crystal as relaxed in revTPSS", "program": "VASP 6.6.1", "in_general": "The elastic constants, from strained cells in the ground state's own method, give the speeds and the Debye temperature. Cahill's model gives the conductivity of a glass, and Slack's formula a rough one for the crystal, with no scattering calculated and the anharmonicity guessed from Poisson's ratio. In our test on 51 measured crystals, with r²SCAN's elastic constants, Slack's was typically off by a factor of 2.6, either way. The ground state's own program gives the stresses. Our own scripts fit the elastic constants to them, and apply the published formulas."}, "structure": {"cell": {"a": 10.524, "b": 6.258, "c": 4.906}, "sites": [["Mn", "4a", 0, 0, 0], ["Mn", "4c", 0.2187, 0.25, 0.4836], ["Si", "4c", 0.4032, 0.25, 0.9259], ["O", "4c", 0.0487, 0.25, 0.7116], ["O", "4c", 0.4061, 0.25, 0.2588], ["O", "8d", 0.165, 0.5395, 0.2845]], "relaxed_in": "revTPSS", "starting_structure": "a measured one from the Crystallography Open Database"}, "values": {"longitudinal_sound_speed_of_a_polycrystal_in_km/s": null, "shear_sound_speed_of_a_polycrystal_in_km/s": null, "Debye_mean_of_the_sound_speeds_in_km/s": null, "highest_sound_speed_in_any_direction_in_km/s": null, "lowest_sound_speed_in_any_direction_in_km/s": null, "acoustic_impedance_of_a_polycrystal_in_MRayl": null, "Debye_temperature_from_the_elastic_constants_in_K": null, "least_lattice_thermal_conductivity_at_300_K_by_Cahill's_model_in_W/(m_K)": null, "lattice_thermal_conductivity_at_300_K_by_Slack's_formula_in_W/(m_K)": null}, "notes_on_the_results": {"notes": ["Sound, from the elastic constants by VASP's revTPSS: not settled. The energy jumps in a strained cell, as it does where the electrons end in another state, so the stresses give no reliable elastic constants."]}, "run_times": {"this_calculation": ["The learned potential PET-OMat, finite-difference Hessian to precondition DFT's relaxation, 7 runs (28 atoms): 10 to 13 s each on 4 vCPUs (Intel Xeon), summing to 77 s.", "VASP, revTPSS relaxation in a fixed cell for the elastic constants, 9 runs (28 atoms, 60 k-points, spin-polarised): from 50 min (6 steps) to 3.4 h (5 steps) on 32 vCPUs (AMD EPYC), summing to 20 h.", "Together these used 627 vCPU-hours."]}}